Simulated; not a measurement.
{"formula": "FeRhIrPt", "space_group": "Pmmm", "property": "orbital make-up of the electronic states", "method": {"name": "r²SCAN, with Löwdin's projections of the states", "program": "our DFT code", "known_error": "In our tests on 61 crystals, our DFT code and VASP agreed within 0.05 eV on a centre and 1 point on a share nine times in ten, but another choice of orbitals often changes a share by 10 to 60% of itself, and typically moves a centre by 0.1 eV, or by 0.3 for an early metal's d and 0.7 for a metal's p."}, "notes": ["Our DFT code projects the states on free atoms' orbitals, made orthogonal by Löwdin's method, and our own script averages over energy, so counts and shares are approximate.", "A shell's centre is the mean energy of the middle 80% of its filled states, over all its element's atoms, and its marks are the means around their 10% and 90% points. Its count includes its share of the bonds, so a formally empty shell has one too.", "Energies are from the Fermi level, and states are counted down to −12 eV. A shell may have gaps between its marks, so its centre is a mean and needn't be a level. Weight in a distant band can pull a mark far out, and the centre too.", "Densities of states are of both spins, and are converged to about 5%, except beside narrow peaks and in dips. Those at the Fermi level are averaged over about 0.1 eV, so beside a steep edge they take in its tail.", "The rest of the states lies in shells that aren't named, such as most elements' outer s, or in no orbital, as between the atoms. Most metals' empty p shells aren't projected on, so their neighbours' counts and shares take in part of that weight.", "These states are calculated without spin–orbit coupling, which would split Ir 5d and Pt 5d.", "The remaining notes are on the crystal's structure and ground state.", "r²SCAN puts the magnetic metals Cr, Fe and Co too low in energy beside many of their compounds, so one that has been made can seem unstable, most of all where that element is among its competing phases.", "r²SCAN can give a metal moments that are too large, or that the real one lacks, and can choose the wrong order."], "caution": "The crystal's structure or ground state is in some doubt; see the notes after the results.", "structure": {"cell": {"a": 3.762, "b": 3.825, "c": 3.875}, "sites": [["Fe", "1a", 0, 0, 0], ["Rh", "1d", 0.5, 0, 0.5], ["Ir", "1f", 0.5, 0.5, 0], ["Pt", "1g", 0, 0.5, 0.5]], "relaxed_in": "r²SCAN", "starting_structure": "a calculated one from the Alexandria database"}, "values": {"filled_shells": {"Fe 3d": {"electrons_per_atom": 6.4, "centre_eV": -3.73, "lower_mark_eV": -5.8, "upper_mark_eV": -1.1}, "Rh 4d": {"electrons_per_atom": 8.3, "centre_eV": -2.9, "lower_mark_eV": -5.8, "upper_mark_eV": -0.7}, "Ir 5d": {"electrons_per_atom": 8.0, "centre_eV": -3.11, "lower_mark_eV": -6.0, "upper_mark_eV": -0.7}, "Pt 5d": {"electrons_per_atom": 8.9, "centre_eV": -4.04, "lower_mark_eV": -6.2, "upper_mark_eV": -1.2}}, "states_at_the_fermi_level_per_eV_per_atom": 0.69, "mean_states_per_eV_per_atom_in_ranges_from_the_fermi_level": {"−1.5 to 0 eV": 1.16, "−0.3 to 0 eV": 0.75, "0 to 0.3 eV": 0.64, "0 to 1.5 eV": 1.01}, "shares_at_the_fermi_level_percent": {"Ir 5d": 26, "Rh 4d": 25, "Fe 3d": 17, "Pt 5d": 16, "the rest": 15}, "states_at_the_fermi_level_per_eV_per_atom_of_its_element": {"Fe 3d": 0.48, "Rh 4d": 0.68, "Ir 5d": 0.73, "Pt 5d": 0.44}}, "ground_state": {"method": "r²SCAN", "program": "our DFT code", "energy_above_hull_meV_per_atom": 32, "magnetic_order": "antiferromagnetic", "kind_of_order_is_decided_in_this_method": false}, "notes_on_the_results": {"notes": ["Within 1.5 eV of the Fermi level the density of states, per eV and atom and averaged over about 0.1 eV, is highest (1.80) at +1.20 eV. Within 1.5 eV of the Fermi level it is lowest (0.59) at +0.30 eV.", "The remaining notes are on the crystal's structure and ground state.", "The magnetic order is undecided, since the lowest states are too close to rank with confidence."]}, "run_times": {"this_property": ["Our DFT code, r²SCAN single point with density of states (8 atoms, 490 k-points, 2,592-point k-mesh for the density of states, spin-polarised): 32 s on 16 vCPUs (AMD EPYC)."]}}